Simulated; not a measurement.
{"formula": "Ca3(BO3)As", "space_group": "P6_3/mmc", "property": "Seebeck coefficient against doping and temperature", "of": {"carriers": "electrons"}, "method": {"name": "Boltzmann equation at a constant relaxation time, on HSE06's bands with spin–orbit coupling, as our own script fitted them to its levels and r²SCAN's", "program": "The DFT code and BoltzTraP2 26.3.1", "known_error": "In our only tests with gaps over 1 eV in r²SCAN, on three oxides and TiCoSb, whose gaps reach 2.2 eV, it fell short of all 14 measured coefficients, typically by a third. Our checks add no k-points between the lines that a note describes, so a value can occasionally be off by several times what they show, above all where many bands cross near an edge, as in a supercell."}, "notes": ["Each mass is that of one parabolic band with as many electrons and the same conductivity or Seebeck coefficient.", "The values without an axis are for grains of all orientations side by side.", "While one sign of carrier conducts, the coefficient depends on how the relaxation time changes with energy, and not on its length. The second set of values has scattering in proportion to the density of states, which in doped crystals missed measurements by more, nearly always falling short, and sometimes had the wrong sign.", "Doping only moves the Fermi level in the static crystal's bands, which is crude at 10²¹ per cm³. Phonon drag and polarons are left out, and whether the crystal can be so doped or so heated isn't calculated.", "The remaining notes are on the crystal's structure and ground state.", "The gap in r²SCAN is typically 20 to 30% too narrow, by our tests."], "structure": {"cell": {"a": 5.072, "c": 12.116}, "sites": [["Ca", "2b", 0, 0, 0.25], ["Ca", "4f", "1/3", "2/3", 0.6057], ["B", "2c", "1/3", "2/3", 0.25], ["As", "2a", 0, 0, 0], ["O", "6h", 0.4891, 0.9782, 0.25]], "relaxed_in": "r²SCAN", "starting_structure": "a calculated one, made by putting other elements into a structure from the Materials Project or the Crystallography Open Database and relaxing it with the learned potential PET-OMat"}, "values": {"net_doping_per_cm3": [1e+18, 1e+19, 1e+20, 1e+21], "seebeck_coefficient_microvolt_per_K": {"300 K": [-335, -153, -69, -52], "600 K": [-454, -267, -152, -97], "900 K": [-575, -384, -231, -130]}, "seebeck_coefficient_with_scattering_by_density_of_states_microvolt_per_K": {"300 K": [-290, -109, 3, 1], "600 K": [-376, -185, -30, 32], "900 K": [-448, -253, -80, 30]}, "seebeck_coefficient_by_axis_microvolt_per_K": {"a": {"300 K": [-336, -153, -70, -55], "600 K": [-456, -269, -155, -101], "900 K": [-580, -388, -235, -134]}, "c": {"300 K": [-329, -150, -65, -34], "600 K": [-446, -259, -139, null], "900 K": [-555, -363, -207, null]}}, "conductivity_over_relaxation_time_1e18_per_ohm_m_s": {"300 K": [0.099, 0.97, 8.3, 45], "600 K": [0.088, 0.86, 7.1, 41], "900 K": [0.067, 0.66, 5.7, 37]}, "conductivity_over_relaxation_time_by_axis_1e18_per_ohm_m_s": {"a": {"300 K": [0.12, 1.2, 10, 57], "600 K": [0.11, 1.1, 8.8, 53], "900 K": [0.084, 0.82, 7.2, 48]}, "c": {"300 K": [0.056, 0.53, 4.3, 20], "600 K": [0.048, 0.46, 3.6, null], "900 K": [0.034, 0.33, 2.8, null]}}, "fermi_level_above_the_conduction_band_bottom_eV": {"300 K": [-0.04, 0.04, 0.22, 0.41], "600 K": [-0.13, 0.0, 0.17, 0.39], "900 K": [-0.28, -0.1, 0.11, 0.35]}, "conductivity_mass_in_electron_masses": {"300 K": [0.28, 0.29, 0.34, 0.63], "600 K": [0.32, 0.33, 0.4, 0.68], "900 K": [0.42, 0.43, 0.49, 0.76]}, "seebeck_mass_in_electron_masses": {"300 K": [0.29, 0.29, 0.51, 1.8], "600 K": [0.37, 0.39, 0.67, 1.7], "900 K": [0.63, 0.66, 0.9, 1.7]}, "highest_power_factor_over_relaxation_time_1e10_W_per_m_K2_s": {"300 K": 12, "600 K": 39, "900 K": 63}, "doping_at_that_power_factor_per_cm3": {"300 K": 1e+21, "600 K": 1e+21, "900 K": 1e+21}, "seebeck_coefficient_at_that_power_factor_microvolt_per_K": {"300 K": -53, "600 K": -97, "900 K": -130}, "with_a_coefficient_of_at_least_100_microvolt_per_K": {"highest_power_factor_over_relaxation_time_1e10_W_per_m_K2_s": {"300 K": 2.3, "600 K": 39}, "doping_at_that_power_factor_per_cm3": {"300 K": 2e+19, "600 K": 9e+20}, "seebeck_coefficient_at_that_power_factor_microvolt_per_K": {"300 K": -117, "600 K": -101}}, "gap_of_these_bands_eV": 2.98}, "ground_state": {"method": "r²SCAN", "program": "dft", "energy_above_hull_meV_per_atom": 0, "magnetic_order": "none"}, "notes_on_the_results": {"notes": ["The bands are r²SCAN's, corrected by a fit to HSE06's own levels at 50 k-points. Near the edges the fit misses a point that is left out of it by about 11 meV, on average.", "The bands have a gap of 2.98 eV, against a gap of 2.79 eV in r²SCAN with spin–orbit coupling.", "The sums count the calculated bands' states within 1.2 eV of the band edges, with BoltzTraP2's limit on the Fermi function's argument (fd._FD_XMAX) set to 60. For the second set, our script finds the mean squared velocity at each energy in bins of 0.005 meV, on up to eight randomly shifted k-meshes.", "BoltzTraP2 interpolated the bands from 203 k-points that symmetry leaves distinct, and misses further points near the edges by about 2 meV. The crystal's lattice planes lie up to 12.1 Å apart, so each k-point near a band edge was put on a line of 12 across the zone, at right angles to those planes. As a check, the sums were repeated with lines of half as many, and with a Fourier series that is smoother from one line to the next, each time with other random shifts. That changes the given tables of Seebeck coefficients and conductivities by 5% or less, with a coefficient's size taken as at least 86 μV/K and at most 500. Any that it changes by over 5%, or doesn't give, is null, as is an axis's coefficient wherever its conductivity is. So is any mass or power factor that rests on one, or itself changes by over 10%, or whose best doping isn't settled.", "The highest power factor is sought among the dopings of 10¹⁷ to 10²¹ per cm³ that give the coefficient the carriers' own sign, and leave the Fermi level within 0.5 eV of the gap. At 600 and 900 K it is still rising at one of those limits. At 300 and 600 K its coefficient is under 100 μV/K in size, so the carriers' own conduction of heat would leave a poor thermoelectric."]}, "run_times": {"this_property": ["r²SCAN+SOC single point with band energies, 6 runs (16 atoms, 50 k-points): from 10 s (bands at 6 k-points) to 53 s (bands at 94 k-points) on 16 vCPUs (AMD EPYC), summing to 1.8 min.", "Gaussian-process model of a hybrid's correction to the bands, 4 runs: 1 to 2 s each on 4 vCPUs (AMD EPYC), summing to 5 s.", "HSE06+SOC single point with band energies, 6 runs (16 atoms, 32 k-points, light settings): from 75 s to 1.8 min (both of those: bands at 6 k-points) on 32 vCPUs (AMD EPYC), summing to 9.1 min.", "r²SCAN+SOC single point with band energies, 2 runs (16 atoms, 50 k-points): 32 s (bands at 64 k-points) and 33 s (bands at 65 k-points) on 16 vCPUs (Intel Xeon).", "BoltzTraP2, band interpolation and Boltzmann transport, 3 runs (16 atoms, 12 bands): from 11 s (203 irreducible k-points) to 17 s (134 irreducible k-points) on 4 vCPUs (AMD EPYC), summing to 42 s.", "Together these used 5.7 vCPU-hours."]}}